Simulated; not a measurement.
{"series": "Core levels after adsorption of RuCpEt(CO)2 on the metals, nitrides and oxides that meet in selective deposition", "what_changes": "the surface", "about": "These values are gathered from the members' own records, and the series may have further members that aren't given here. A pair of members is compared in the methods that have both. The methods disagree on it if two put it in opposite orders, each by more than any stated margin, and it's otherwise too close to tell if one is within that margin. Signs are counted likewise. A percentage is null where the mean size is within the margin. Agreement between methods doesn't show that they're right.", "quantities": [{"quantity": "Ru 3d5/2 binding energy from the Fermi level, in eV", "methods_and_checks": ["Plane-wave PAW DFT in VASP 6.6.1, as the difference of total energies with and without a core hole, corrected on a surface for the hole's periodic images. Each functional takes the same structure, which r²SCAN+rVV10 in our DFT code relaxed, mostly from a learned potential's proposal. Each element's binding energies are tied to one measured line, so the functionals' agreement on their size shows little, and it's their changes between members that test them. The runs have a frozen core, and on our test molecules r²SCAN's 2p shifts of Al, Si, P and S were on average 6 to 7% larger than all-electron PySCF's, by up to 0.6 eV, and some metals' were off by as large a share or more. A small shift whose initial- and final-state parts nearly cancel can be off by a larger one. A member with unlike atoms of an element gives the sort that its note names. Unless the quantity names an element, that atom can be of another element from one member to the next, as the one that binds comes first. Outside metals each face has its own zero, its vacuum level, so a change of binding energy between faces includes that of their potentials, and spectra wouldn't show it as it stands. Members can differ in their site and coverage, and their own records have the known errors."], "members": [{"member": "bare Cu(111)", "note": "3d5/2 of Ru in RuCpEt(CO)2, bonded to 8 C, and to Cu of the surface; its sort is unchecked against measurements", "r²SCAN": 280.74, "RPBE": 280.68, "PBEsol": 280.63}, {"member": "bare Ru(0001)", "note": "3d5/2 of Ru in RuCpEt(CO)2, bonded to 8 C; its sort is unchecked against measurements", "r²SCAN": 280.62, "RPBE": 280.58, "PBEsol": 280.54}, {"member": "Ru(0001), with a quarter layer of O in hcp hollows (2×2)", "note": "3d5/2 of Ru in RuCpEt(CO)2, bonded to 8 C; its sort is unchecked against measurements", "r²SCAN": 280.69, "RPBE": 280.64, "PBEsol": 280.6}, {"member": "bare Mo(110)", "note": "3d5/2 of Ru in RuCpEt(CO)2, bonded to 8 C, and to Mo of the surface; its sort is unchecked against measurements", "r²SCAN": 280.58, "RPBE": 280.54, "PBEsol": 280.5}, {"member": "Mo(110), with half a layer of O in threefold hollows (2×1)", "note": "3d5/2 of Ru in RuCpEt(CO)2, bonded to 8 C; its sort is unchecked against measurements", "r²SCAN": 280.61, "RPBE": 280.55, "PBEsol": 280.5}, {"member": "bare W(110)", "note": "3d5/2 of Ru in RuCpEt(CO)2, bonded to 8 C, and to W of the surface; its sort is unchecked against measurements", "r²SCAN": 280.6, "RPBE": 280.56, "PBEsol": 280.52}, {"member": "bare TiN(100)", "note": "3d5/2 of Ru in RuCpEt(CO)2, bonded to 8 C; its sort is unchecked against measurements", "r²SCAN": 281.17, "RPBE": 281.04, "PBEsol": 280.96}], "agreement": {"margin": 0.1, "all methods": {"on_each_member's_sign": {"agree": 7, "disagree": 0}, "on_each_pair's_order": {"agree": 9, "disagree": 0, "too_close_to_tell": 12}}, "RPBE against r²SCAN": {"on_each_member's_sign": {"agree": 7, "disagree": 0}, "on_each_pair's_order": {"agree": 9, "disagree": 0, "too_close_to_tell": 12}, "mean_difference": -0.06, "mean_absolute_difference_as_percent_of_the_mean_size": 0.0, "mean_absolute_difference_in_changes_between_members_as_percent_of_their_mean_size": 15.5}, "PBEsol against r²SCAN": {"on_each_member's_sign": {"agree": 7, "disagree": 0}, "on_each_pair's_order": {"agree": 9, "disagree": 0, "too_close_to_tell": 12}, "mean_difference": -0.109, "mean_absolute_difference_as_percent_of_the_mean_size": 0.0, "mean_absolute_difference_in_changes_between_members_as_percent_of_their_mean_size": 22.5}}}, {"quantity": "shift from free RuCpEt(CO)2's Ru bonded to 8 C, in eV", "methods_and_checks": ["Plane-wave PAW DFT in VASP 6.6.1, as the difference of total energies with and without a core hole, corrected on a surface for the hole's periodic images. Each functional takes the same structure, which r²SCAN+rVV10 in our DFT code relaxed, mostly from a learned potential's proposal. Each element's binding energies are tied to one measured line, so the functionals' agreement on their size shows little, and it's their changes between members that test them. The runs have a frozen core, and on our test molecules r²SCAN's 2p shifts of Al, Si, P and S were on average 6 to 7% larger than all-electron PySCF's, by up to 0.6 eV, and some metals' were off by as large a share or more. A small shift whose initial- and final-state parts nearly cancel can be off by a larger one. A member with unlike atoms of an element gives the sort that its note names. Unless the quantity names an element, that atom can be of another element from one member to the next, as the one that binds comes first. Outside metals each face has its own zero, its vacuum level, so a change of binding energy between faces includes that of their potentials, and spectra wouldn't show it as it stands. Members can differ in their site and coverage, and their own records have the known errors."], "members": [{"member": "bare Cu(111)", "note": "3d5/2 of Ru in RuCpEt(CO)2, bonded to 8 C, and to Cu of the surface; counted from free RuCpEt(CO)2's Ru bonded to 8 C; its sort is unchecked against measurements", "r²SCAN": -1.69, "RPBE": -1.78, "PBEsol": -1.53}, {"member": "bare Ru(0001)", "note": "3d5/2 of Ru in RuCpEt(CO)2, bonded to 8 C; counted from free RuCpEt(CO)2's Ru bonded to 8 C; its sort is unchecked against measurements", "r²SCAN": -1.61, "RPBE": -1.62, "PBEsol": -1.37}, {"member": "Ru(0001), with a quarter layer of O in hcp hollows (2×2)", "note": "3d5/2 of Ru in RuCpEt(CO)2, bonded to 8 C; counted from free RuCpEt(CO)2's Ru bonded to 8 C; its sort is unchecked against measurements", "r²SCAN": -1.37, "RPBE": -1.4, "PBEsol": -1.17}, {"member": "bare Mo(110)", "note": "3d5/2 of Ru in RuCpEt(CO)2, bonded to 8 C, and to Mo of the surface; counted from free RuCpEt(CO)2's Ru bonded to 8 C; its sort is unchecked against measurements", "r²SCAN": -2.06, "RPBE": -2.08, "PBEsol": -1.85}, {"member": "Mo(110), with half a layer of O in threefold hollows (2×1)", "note": "3d5/2 of Ru in RuCpEt(CO)2, bonded to 8 C; counted from free RuCpEt(CO)2's Ru bonded to 8 C; its sort is unchecked against measurements", "r²SCAN": -1.57, "RPBE": -1.62, "PBEsol": -1.43}, {"member": "bare W(110)", "note": "3d5/2 of Ru in RuCpEt(CO)2, bonded to 8 C, and to W of the surface; counted from free RuCpEt(CO)2's Ru bonded to 8 C; its sort is unchecked against measurements", "r²SCAN": -1.76, "RPBE": -1.83, "PBEsol": -1.65}, {"member": "bare TiN(100)", "note": "3d5/2 of Ru in RuCpEt(CO)2, bonded to 8 C; counted from free RuCpEt(CO)2's Ru bonded to 8 C; its sort is unchecked against measurements", "r²SCAN": -3.4, "RPBE": -3.4, "PBEsol": -3.22}, {"member": "hydroxylated monoclinic HfO₂(-111), with 2.3 terminal OH and 2.3 bridging OH per nm²", "note": "3d5/2 of Ru in RuCpEt(CO)2, bonded to 8 C; counted from free RuCpEt(CO)2's Ru bonded to 8 C; its sort is unchecked against measurements", "r²SCAN": 0.01, "HSE06": 0.02, "PBEsol": -0.07}, {"member": "amorphous SiO₂ with 4.1 OH per nm²", "note": "3d5/2 of Ru in RuCpEt(CO)2 (which has no bond to the surface), bonded to 8 C; counted from free RuCpEt(CO)2's Ru bonded to 8 C; its own record has a doubt; its sort is unchecked against measurements", "r²SCAN": -0.39, "HSE06": -0.42, "PBEsol": -0.45}, {"member": "α-cristobalite SiO₂(101) with 4.9 single silanols per nm²", "note": "3d5/2 of Ru in RuCpEt(CO)2 (which has no bond to the surface), bonded to 8 C; counted from free RuCpEt(CO)2's Ru bonded to 8 C; its sort is unchecked against measurements", "r²SCAN": 0.27, "HSE06": 0.27, "PBEsol": 0.26}], "agreement": {"margin": 0.1, "all methods": {"on_each_member's_sign": {"agree": 9, "disagree": 0, "too_close_to_tell": 1}, "on_each_pair's_order": {"agree": 41, "disagree": 0, "too_close_to_tell": 4}}, "PBEsol against r²SCAN": {"on_each_member's_sign": {"agree": 9, "disagree": 0, "too_close_to_tell": 1}, "on_each_pair's_order": {"agree": 41, "disagree": 0, "too_close_to_tell": 4}, "mean_difference": 0.109, "mean_absolute_difference_as_percent_of_the_mean_size": 9.8, "mean_absolute_difference_in_changes_between_members_as_percent_of_their_mean_size": 10.9}, "RPBE against r²SCAN": {"on_each_member's_sign": {"agree": 7, "disagree": 0}, "on_each_pair's_order": {"agree": 18, "disagree": 0, "too_close_to_tell": 3}, "mean_difference": -0.0386, "mean_absolute_difference_as_percent_of_the_mean_size": 2.0, "mean_absolute_difference_in_changes_between_members_as_percent_of_their_mean_size": 5.8}, "HSE06 against r²SCAN": {"on_each_member's_sign": {"agree": 2, "disagree": 0, "too_close_to_tell": 1}, "on_each_pair's_order": {"agree": 3, "disagree": 0}, "mean_difference": -0.00667, "mean_absolute_difference_as_percent_of_the_mean_size": 6.0, "mean_absolute_difference_in_changes_between_members_as_percent_of_their_mean_size": 6.1}}}, {"quantity": "C 1s binding energy from the Fermi level, in eV", "methods_and_checks": ["Plane-wave PAW DFT in VASP 6.6.1, as the difference of total energies with and without a core hole, corrected on a surface for the hole's periodic images. Each functional takes the same structure, which r²SCAN+rVV10 in our DFT code relaxed, mostly from a learned potential's proposal. Each element's binding energies are tied to one measured line, so the functionals' agreement on their size shows little, and it's their changes between members that test them. The runs have a frozen core, and on our test molecules r²SCAN's 2p shifts of Al, Si, P and S were on average 6 to 7% larger than all-electron PySCF's, by up to 0.6 eV, and some metals' were off by as large a share or more. A small shift whose initial- and final-state parts nearly cancel can be off by a larger one. A member with unlike atoms of an element gives the sort that its note names. Unless the quantity names an element, that atom can be of another element from one member to the next, as the one that binds comes first. Outside metals each face has its own zero, its vacuum level, so a change of binding energy between faces includes that of their potentials, and spectra wouldn't show it as it stands. Members can differ in their site and coverage, and their own records have the known errors."], "members": [{"member": "bare Cu(111)", "note": "1s of C in RuCpEt(CO)2, bonded to O and Ru, and to Cu of the surface; its sort is unchecked against measurements", "r²SCAN": 285.94, "RPBE": 285.83, "PBEsol": 286.06}, {"member": "bare Ru(0001)", "note": "1s of C in RuCpEt(CO)2, bonded to O and Ru, and to 3 Ru of the surface; its sort is unchecked against measurements", "r²SCAN": 285.32, "RPBE": 285.32, "PBEsol": 285.52}, {"member": "Ru(0001), with a quarter layer of O in hcp hollows (2×2)", "note": "1s of C in RuCpEt(CO)2, bonded to O and Ru, and to 3 Ru of the surface; its sort is unchecked against measurements", "r²SCAN": 285.48, "RPBE": 285.46, "PBEsol": 285.66}, {"member": "bare Mo(110)", "note": "1s of C in RuCpEt(CO)2, bonded to O and Ru, and to 3 Mo of the surface; its sort is unchecked against measurements", "r²SCAN": 284.64, "RPBE": 284.72, "PBEsol": 284.93}, {"member": "Mo(110), with half a layer of O in threefold hollows (2×1)", "note": "1s of C in RuCpEt(CO)2, bonded to O and Ru, and to 3 Mo of the surface; its sort is unchecked against measurements", "r²SCAN": 285.19, "RPBE": 285.18, "PBEsol": 285.4}, {"member": "bare W(110)", "note": "1s of C in RuCpEt(CO)2, bonded to O and Ru, and to 3 W of the surface; its sort is unchecked against measurements", "r²SCAN": 284.63, "RPBE": 284.72, "PBEsol": 284.93}, {"member": "bare TiN(100)", "note": "1s of C in RuCpEt(CO)2, bonded to O and Ru, and to Ti of the surface; its sort is unchecked against measurements", "r²SCAN": 285.41, "RPBE": 285.3, "PBEsol": 285.51}], "agreement": {"margin": 0.1, "all methods": {"on_each_member's_sign": {"agree": 7, "disagree": 0}, "on_each_pair's_order": {"agree": 18, "disagree": 0, "too_close_to_tell": 3}}, "RPBE against r²SCAN": {"on_each_member's_sign": {"agree": 7, "disagree": 0}, "on_each_pair's_order": {"agree": 18, "disagree": 0, "too_close_to_tell": 3}, "mean_difference": -0.0114, "mean_absolute_difference_as_percent_of_the_mean_size": 0.0, "mean_absolute_difference_in_changes_between_members_as_percent_of_their_mean_size": 17.2}, "PBEsol against r²SCAN": {"on_each_member's_sign": {"agree": 7, "disagree": 0}, "on_each_pair's_order": {"agree": 18, "disagree": 0, "too_close_to_tell": 3}, "mean_difference": 0.2, "mean_absolute_difference_as_percent_of_the_mean_size": 0.1, "mean_absolute_difference_in_changes_between_members_as_percent_of_their_mean_size": 16.6}}}, {"quantity": "shift from free RuCpEt(CO)2's C bonded to O and Ru, in eV", "methods_and_checks": ["Plane-wave PAW DFT in VASP 6.6.1, as the difference of total energies with and without a core hole, corrected on a surface for the hole's periodic images. Each functional takes the same structure, which r²SCAN+rVV10 in our DFT code relaxed, mostly from a learned potential's proposal. Each element's binding energies are tied to one measured line, so the functionals' agreement on their size shows little, and it's their changes between members that test them. The runs have a frozen core, and on our test molecules r²SCAN's 2p shifts of Al, Si, P and S were on average 6 to 7% larger than all-electron PySCF's, by up to 0.6 eV, and some metals' were off by as large a share or more. A small shift whose initial- and final-state parts nearly cancel can be off by a larger one. A member with unlike atoms of an element gives the sort that its note names. Unless the quantity names an element, that atom can be of another element from one member to the next, as the one that binds comes first. Outside metals each face has its own zero, its vacuum level, so a change of binding energy between faces includes that of their potentials, and spectra wouldn't show it as it stands. Members can differ in their site and coverage, and their own records have the known errors."], "members": [{"member": "bare Cu(111)", "note": "1s of C in RuCpEt(CO)2, bonded to O and Ru, and to Cu of the surface; counted from free RuCpEt(CO)2's C bonded to O and Ru; its sort is unchecked against measurements", "r²SCAN": -1.9, "RPBE": -1.95, "PBEsol": -1.7}, {"member": "bare Ru(0001)", "note": "1s of C in RuCpEt(CO)2, bonded to O and Ru, and to 3 Ru of the surface; counted from free RuCpEt(CO)2's C bonded to O and Ru; its sort is unchecked against measurements", "r²SCAN": -2.32, "RPBE": -2.2, "PBEsol": -1.99}, {"member": "Ru(0001), with a quarter layer of O in hcp hollows (2×2)", "note": "1s of C in RuCpEt(CO)2, bonded to O and Ru, and to 3 Ru of the surface; counted from free RuCpEt(CO)2's C bonded to O and Ru; its sort is unchecked against measurements", "r²SCAN": -2.0, "RPBE": -1.9, "PBEsol": -1.71}, {"member": "bare Mo(110)", "note": "1s of C in RuCpEt(CO)2, bonded to O and Ru, and to 3 Mo of the surface; counted from free RuCpEt(CO)2's C bonded to O and Ru; its sort is unchecked against measurements", "r²SCAN": -3.41, "RPBE": -3.21, "PBEsol": -3.0}, {"member": "Mo(110), with half a layer of O in threefold hollows (2×1)", "note": "1s of C in RuCpEt(CO)2, bonded to O and Ru, and to 3 Mo of the surface; counted from free RuCpEt(CO)2's C bonded to O and Ru; its sort is unchecked against measurements", "r²SCAN": -2.41, "RPBE": -2.31, "PBEsol": -2.14}, {"member": "bare W(110)", "note": "1s of C in RuCpEt(CO)2, bonded to O and Ru, and to 3 W of the surface; counted from free RuCpEt(CO)2's C bonded to O and Ru; its sort is unchecked against measurements", "r²SCAN": -3.15, "RPBE": -3.0, "PBEsol": -2.84}, {"member": "bare TiN(100)", "note": "1s of C in RuCpEt(CO)2, bonded to O and Ru, and to Ti of the surface; counted from free RuCpEt(CO)2's C bonded to O and Ru; its sort is unchecked against measurements", "r²SCAN": -4.57, "RPBE": -4.46, "PBEsol": -4.27}, {"member": "hydroxylated monoclinic HfO₂(-111), with 2.3 terminal OH and 2.3 bridging OH per nm²", "note": "1s of C in RuCpEt(CO)2, bonded to O and Ru; counted from free RuCpEt(CO)2's C bonded to O and Ru; its sort is unchecked against measurements", "r²SCAN": -0.01, "HSE06": 0.0, "PBEsol": -0.09}, {"member": "amorphous SiO₂ with 4.1 OH per nm²", "note": "1s of C in RuCpEt(CO)2 (which has no bond to the surface), bonded to O and Ru; counted from free RuCpEt(CO)2's C bonded to O and Ru; its own record has a doubt; its sort is unchecked against measurements", "r²SCAN": -0.47, "HSE06": -0.51, "PBEsol": -0.53}, {"member": "α-cristobalite SiO₂(101) with 4.9 single silanols per nm²", "note": "1s of C in RuCpEt(CO)2 (which has no bond to the surface), bonded to O and Ru; counted from free RuCpEt(CO)2's C bonded to O and Ru; its sort is unchecked against measurements", "r²SCAN": 0.26, "HSE06": 0.24, "PBEsol": 0.24}], "agreement": {"margin": 0.1, "all methods": {"on_each_member's_sign": {"agree": 9, "disagree": 0, "too_close_to_tell": 1}, "on_each_pair's_order": {"agree": 43, "disagree": 0, "too_close_to_tell": 2}}, "PBEsol against r²SCAN": {"on_each_member's_sign": {"agree": 9, "disagree": 0, "too_close_to_tell": 1}, "on_each_pair's_order": {"agree": 43, "disagree": 0, "too_close_to_tell": 2}, "mean_difference": 0.195, "mean_absolute_difference_as_percent_of_the_mean_size": 11.1, "mean_absolute_difference_in_changes_between_members_as_percent_of_their_mean_size": 11.0}, "RPBE against r²SCAN": {"on_each_member's_sign": {"agree": 7, "disagree": 0}, "on_each_pair's_order": {"agree": 19, "disagree": 0, "too_close_to_tell": 2}, "mean_difference": 0.104, "mean_absolute_difference_as_percent_of_the_mean_size": 4.2, "mean_absolute_difference_in_changes_between_members_as_percent_of_their_mean_size": 7.5}, "HSE06 against r²SCAN": {"on_each_member's_sign": {"agree": 2, "disagree": 0, "too_close_to_tell": 1}, "on_each_pair's_order": {"agree": 3, "disagree": 0}, "mean_difference": -0.0167, "mean_absolute_difference_as_percent_of_the_mean_size": 9.5, "mean_absolute_difference_in_changes_between_members_as_percent_of_their_mean_size": 6.8}}}, {"quantity": "O 1s binding energy from the Fermi level, in eV", "methods_and_checks": ["Plane-wave PAW DFT in VASP 6.6.1, as the difference of total energies with and without a core hole, corrected on a surface for the hole's periodic images. Each functional takes the same structure, which r²SCAN+rVV10 in our DFT code relaxed, mostly from a learned potential's proposal. Each element's binding energies are tied to one measured line, so the functionals' agreement on their size shows little, and it's their changes between members that test them. The runs have a frozen core, and on our test molecules r²SCAN's 2p shifts of Al, Si, P and S were on average 6 to 7% larger than all-electron PySCF's, by up to 0.6 eV, and some metals' were off by as large a share or more. A small shift whose initial- and final-state parts nearly cancel can be off by a larger one. A member with unlike atoms of an element gives the sort that its note names. Unless the quantity names an element, that atom can be of another element from one member to the next, as the one that binds comes first. Outside metals each face has its own zero, its vacuum level, so a change of binding energy between faces includes that of their potentials, and spectra wouldn't show it as it stands. Members can differ in their site and coverage, and their own records have the known errors."], "members": [{"member": "bare Cu(111)", "note": "1s of O in RuCpEt(CO)2, bonded to C; its sort is unchecked against measurements", "r²SCAN": 531.71, "RPBE": 531.65, "PBEsol": 531.75}, {"member": "bare Ru(0001)", "note": "1s of O in RuCpEt(CO)2, bonded to C, and to Ru of the surface; its sort is unchecked against measurements", "r²SCAN": 530.85, "RPBE": 530.85, "PBEsol": 531.0}, {"member": "Ru(0001), with a quarter layer of O in hcp hollows (2×2)", "note": "1s of O in RuCpEt(CO)2, bonded to C, and to Ru of the surface; its sort is unchecked against measurements", "r²SCAN": 531.13, "RPBE": 531.12, "PBEsol": 531.27}, {"member": "bare Mo(110)", "note": "1s of O in RuCpEt(CO)2, bonded to C, and to 2 Mo of the surface; its sort is unchecked against measurements", "r²SCAN": 531.38, "RPBE": 531.41, "PBEsol": 531.6}, {"member": "Mo(110), with half a layer of O in threefold hollows (2×1)", "note": "1s of O in RuCpEt(CO)2, bonded to C, and to 2 Mo of the surface; its sort is unchecked against measurements", "r²SCAN": 531.66, "RPBE": 531.66, "PBEsol": 531.83}, {"member": "bare W(110)", "note": "1s of O in RuCpEt(CO)2, bonded to C, and to 2 W of the surface; its sort is unchecked against measurements", "r²SCAN": 531.47, "RPBE": 531.52, "PBEsol": 531.7}, {"member": "bare TiN(100)", "note": "1s of O in RuCpEt(CO)2, bonded to C, and to Ti of the surface; its sort is unchecked against measurements", "r²SCAN": 532.14, "RPBE": 532.03, "PBEsol": 532.14}], "agreement": {"margin": 0.1, "all methods": {"on_each_member's_sign": {"agree": 7, "disagree": 0}, "on_each_pair's_order": {"agree": 18, "disagree": 0, "too_close_to_tell": 3}}, "RPBE against r²SCAN": {"on_each_member's_sign": {"agree": 7, "disagree": 0}, "on_each_pair's_order": {"agree": 19, "disagree": 0, "too_close_to_tell": 2}, "mean_difference": -0.0143, "mean_absolute_difference_as_percent_of_the_mean_size": 0.0, "mean_absolute_difference_in_changes_between_members_as_percent_of_their_mean_size": 12.6}, "PBEsol against r²SCAN": {"on_each_member's_sign": {"agree": 7, "disagree": 0}, "on_each_pair's_order": {"agree": 18, "disagree": 0, "too_close_to_tell": 3}, "mean_difference": 0.136, "mean_absolute_difference_as_percent_of_the_mean_size": 0.0, "mean_absolute_difference_in_changes_between_members_as_percent_of_their_mean_size": 20.3}}}, {"quantity": "shift from free RuCpEt(CO)2's O bonded to C, in eV", "methods_and_checks": ["Plane-wave PAW DFT in VASP 6.6.1, as the difference of total energies with and without a core hole, corrected on a surface for the hole's periodic images. Each functional takes the same structure, which r²SCAN+rVV10 in our DFT code relaxed, mostly from a learned potential's proposal. Each element's binding energies are tied to one measured line, so the functionals' agreement on their size shows little, and it's their changes between members that test them. The runs have a frozen core, and on our test molecules r²SCAN's 2p shifts of Al, Si, P and S were on average 6 to 7% larger than all-electron PySCF's, by up to 0.6 eV, and some metals' were off by as large a share or more. A small shift whose initial- and final-state parts nearly cancel can be off by a larger one. A member with unlike atoms of an element gives the sort that its note names. Unless the quantity names an element, that atom can be of another element from one member to the next, as the one that binds comes first. Outside metals each face has its own zero, its vacuum level, so a change of binding energy between faces includes that of their potentials, and spectra wouldn't show it as it stands. Members can differ in their site and coverage, and their own records have the known errors."], "members": [{"member": "bare Cu(111)", "note": "1s of O in RuCpEt(CO)2, bonded to C; counted from free RuCpEt(CO)2's O bonded to C; its sort is unchecked against measurements", "r²SCAN": -2.23, "RPBE": -2.36, "PBEsol": -2.14}, {"member": "bare Ru(0001)", "note": "1s of O in RuCpEt(CO)2, bonded to C, and to Ru of the surface; counted from free RuCpEt(CO)2's O bonded to C; its sort is unchecked against measurements", "r²SCAN": -2.9, "RPBE": -2.9, "PBEsol": -2.63}, {"member": "Ru(0001), with a quarter layer of O in hcp hollows (2×2)", "note": "1s of O in RuCpEt(CO)2, bonded to C, and to Ru of the surface; counted from free RuCpEt(CO)2's O bonded to C; its sort is unchecked against measurements", "r²SCAN": -2.45, "RPBE": -2.47, "PBEsol": -2.24}, {"member": "bare Mo(110)", "note": "1s of O in RuCpEt(CO)2, bonded to C, and to 2 Mo of the surface; counted from free RuCpEt(CO)2's O bonded to C; its sort is unchecked against measurements", "r²SCAN": -2.76, "RPBE": -2.75, "PBEsol": -2.46}, {"member": "Mo(110), with half a layer of O in threefold hollows (2×1)", "note": "1s of O in RuCpEt(CO)2, bonded to C, and to 2 Mo of the surface; counted from free RuCpEt(CO)2's O bonded to C; its sort is unchecked against measurements", "r²SCAN": -2.05, "RPBE": -2.07, "PBEsol": -1.83}, {"member": "bare W(110)", "note": "1s of O in RuCpEt(CO)2, bonded to C, and to 2 W of the surface; counted from free RuCpEt(CO)2's O bonded to C; its sort is unchecked against measurements", "r²SCAN": -2.41, "RPBE": -2.43, "PBEsol": -2.2}, {"member": "bare TiN(100)", "note": "1s of O in RuCpEt(CO)2, bonded to C, and to Ti of the surface; counted from free RuCpEt(CO)2's O bonded to C; its sort is unchecked against measurements", "r²SCAN": -3.94, "RPBE": -3.96, "PBEsol": -3.76}, {"member": "hydroxylated monoclinic HfO₂(-111), with 2.3 terminal OH and 2.3 bridging OH per nm²", "note": "1s of O in RuCpEt(CO)2, bonded to C, and to Hf of the surface; counted from free RuCpEt(CO)2's O bonded to C; its sort is unchecked against measurements", "r²SCAN": -0.08, "HSE06": -0.1, "PBEsol": -0.15}, {"member": "amorphous SiO₂ with 4.1 OH per nm²", "note": "1s of O in RuCpEt(CO)2 (which has no bond to the surface), bonded to C; counted from free RuCpEt(CO)2's O bonded to C; its own record has a doubt; its sort is unchecked against measurements", "r²SCAN": -0.54, "HSE06": -0.57, "PBEsol": -0.6}, {"member": "α-cristobalite SiO₂(101) with 4.9 single silanols per nm²", "note": "1s of O in RuCpEt(CO)2 (which has no bond to the surface), bonded to C; counted from free RuCpEt(CO)2's O bonded to C; its sort is unchecked against measurements", "r²SCAN": 0.28, "HSE06": 0.26, "PBEsol": 0.25}], "agreement": {"margin": 0.1, "all methods": {"on_each_member's_sign": {"agree": 9, "disagree": 0, "too_close_to_tell": 1}, "on_each_pair's_order": {"agree": 42, "disagree": 0, "too_close_to_tell": 3}}, "PBEsol against r²SCAN": {"on_each_member's_sign": {"agree": 9, "disagree": 0, "too_close_to_tell": 1}, "on_each_pair's_order": {"agree": 42, "disagree": 0, "too_close_to_tell": 3}, "mean_difference": 0.132, "mean_absolute_difference_as_percent_of_the_mean_size": 8.4, "mean_absolute_difference_in_changes_between_members_as_percent_of_their_mean_size": 10.4}, "RPBE against r²SCAN": {"on_each_member's_sign": {"agree": 7, "disagree": 0}, "on_each_pair's_order": {"agree": 19, "disagree": 0, "too_close_to_tell": 2}, "mean_difference": -0.0286, "mean_absolute_difference_as_percent_of_the_mean_size": 1.2, "mean_absolute_difference_in_changes_between_members_as_percent_of_their_mean_size": 6.2}, "HSE06 against r²SCAN": {"on_each_member's_sign": {"agree": 2, "disagree": 0, "too_close_to_tell": 1}, "on_each_pair's_order": {"agree": 3, "disagree": 0}, "mean_difference": -0.0233, "mean_absolute_difference_as_percent_of_the_mean_size": 7.8, "mean_absolute_difference_in_changes_between_members_as_percent_of_their_mean_size": 1.2}}}, {"quantity": "shift from free RuCpEt(CO)2's C bonded to H, 2 C and Ru, in eV", "methods_and_checks": ["Plane-wave PAW DFT in VASP 6.6.1, as the difference of total energies with and without a core hole, corrected on a surface for the hole's periodic images. Each functional takes the same structure, which r²SCAN+rVV10 in our DFT code relaxed, mostly from a learned potential's proposal. Each element's binding energies are tied to one measured line, so the functionals' agreement on their size shows little, and it's their changes between members that test them. The runs have a frozen core, and on our test molecules r²SCAN's 2p shifts of Al, Si, P and S were on average 6 to 7% larger than all-electron PySCF's, by up to 0.6 eV, and some metals' were off by as large a share or more. A small shift whose initial- and final-state parts nearly cancel can be off by a larger one. A member with unlike atoms of an element gives the sort that its note names. Unless the quantity names an element, that atom can be of another element from one member to the next, as the one that binds comes first. Outside metals each face has its own zero, its vacuum level, so a change of binding energy between faces includes that of their potentials, and spectra wouldn't show it as it stands. Members can differ in their site and coverage, and their own records have the known errors."], "members": [{"member": "bare Cu(111)", "note": "1s of C in RuCpEt(CO)2, bonded to H, 2 C and Ru; counted from free RuCpEt(CO)2's C bonded to H, 2 C and Ru; its own record has a doubt; its sort is unchecked against measurements", "r²SCAN": -0.63, "RPBE": -0.8, "PBEsol": -0.63}, {"member": "bare Ru(0001)", "note": "1s of C in RuCpEt(CO)2, bonded to H, 2 C and Ru; counted from free RuCpEt(CO)2's C bonded to H, 2 C and Ru; its sort is unchecked against measurements", "r²SCAN": -1.14, "RPBE": -1.25, "PBEsol": -1.07}, {"member": "Ru(0001), with a quarter layer of O in hcp hollows (2×2)", "note": "1s of C in RuCpEt(CO)2, bonded to H, 2 C and Ru; counted from free RuCpEt(CO)2's C bonded to H, 2 C and Ru; its sort is unchecked against measurements", "r²SCAN": -0.82, "RPBE": -0.89, "PBEsol": -0.73}, {"member": "bare Mo(110)", "note": "1s of C in RuCpEt(CO)2, bonded to H, 2 C and Ru; counted from free RuCpEt(CO)2's C bonded to H, 2 C and Ru; its sort is unchecked against measurements", "r²SCAN": -1.35, "RPBE": -1.44, "PBEsol": -1.28}, {"member": "Mo(110), with half a layer of O in threefold hollows (2×1)", "note": "1s of C in RuCpEt(CO)2, bonded to H, 2 C and Ru; counted from free RuCpEt(CO)2's C bonded to H, 2 C and Ru; its sort is unchecked against measurements", "r²SCAN": -1.13, "RPBE": -1.18, "PBEsol": -1.05}, {"member": "bare W(110)", "note": "1s of C in RuCpEt(CO)2, bonded to H, 2 C and Ru; counted from free RuCpEt(CO)2's C bonded to H, 2 C and Ru; its own record has a doubt; its sort is unchecked against measurements", "r²SCAN": -0.94, "RPBE": -1.06, "PBEsol": -0.95}, {"member": "bare TiN(100)", "note": "1s of C in RuCpEt(CO)2, bonded to H, 2 C and Ru; counted from free RuCpEt(CO)2's C bonded to H, 2 C and Ru; its own record has a doubt; its sort is unchecked against measurements. With a hole in every cell the work function is under 2 eV, so the species probably draws too many electrons.", "r²SCAN": -2.45, "RPBE": -2.51, "PBEsol": -2.38}, {"member": "hydroxylated monoclinic HfO₂(-111), with 2.3 terminal OH and 2.3 bridging OH per nm²", "note": "1s of C in RuCpEt(CO)2, bonded to H, 2 C and Ru; counted from free RuCpEt(CO)2's C bonded to H, 2 C and Ru (the one at 290.69 eV in r²SCAN, 1.42, 1.43 and 2.29 Å from its heavy neighbours); its sort is unchecked against measurements. Of its like atoms that share a line, only the one with the hole gives the shift. They differ in the gas, so a step to another member can include a change of atom.", "r²SCAN": -0.21, "HSE06": -0.22, "PBEsol": -0.26}, {"member": "amorphous SiO₂ with 4.1 OH per nm²", "note": "1s of C in RuCpEt(CO)2 (which has no bond to the surface), bonded to H, 2 C and Ru; counted from free RuCpEt(CO)2's C bonded to H, 2 C and Ru (the one at 290.69 eV in r²SCAN, 1.42, 1.43 and 2.29 Å from its heavy neighbours); its own record has a doubt; its sort is unchecked against measurements. Of its like atoms that share a line, only the one with the hole gives the shift. They differ in the gas, so a step to another member can include a change of atom.", "r²SCAN": -0.47, "HSE06": -0.52, "PBEsol": -0.5}, {"member": "α-cristobalite SiO₂(101) with 4.9 single silanols per nm²", "note": "1s of C in RuCpEt(CO)2 (which has no bond to the surface), bonded to H, 2 C and Ru; counted from free RuCpEt(CO)2's C bonded to H, 2 C and Ru (the one at 290.69 eV in r²SCAN, 1.42, 1.43 and 2.29 Å from its heavy neighbours); its sort is unchecked against measurements. Of its like atoms that share a line, only the one with the hole gives the shift. They differ in the gas, so a step to another member can include a change of atom.", "r²SCAN": 0.05, "HSE06": 0.02, "PBEsol": 0.04}], "agreement": {"margin": 0.1, "all methods": {"on_each_member's_sign": {"agree": 9, "disagree": 0, "too_close_to_tell": 1}, "on_each_pair's_order": {"agree": 42, "disagree": 0, "too_close_to_tell": 3}}, "PBEsol against r²SCAN": {"on_each_member's_sign": {"agree": 9, "disagree": 0, "too_close_to_tell": 1}, "on_each_pair's_order": {"agree": 42, "disagree": 0, "too_close_to_tell": 3}, "mean_difference": 0.028, "mean_absolute_difference_as_percent_of_the_mean_size": 5.2, "mean_absolute_difference_in_changes_between_members_as_percent_of_their_mean_size": 7.7}, "RPBE against r²SCAN": {"on_each_member's_sign": {"agree": 7, "disagree": 0}, "on_each_pair's_order": {"agree": 19, "disagree": 0, "too_close_to_tell": 2}, "mean_difference": -0.0957, "mean_absolute_difference_as_percent_of_the_mean_size": 7.9, "mean_absolute_difference_in_changes_between_members_as_percent_of_their_mean_size": 7.7}, "HSE06 against r²SCAN": {"on_each_member's_sign": {"agree": 2, "disagree": 0, "too_close_to_tell": 1}, "on_each_pair's_order": {"agree": 3, "disagree": 0}, "mean_difference": -0.03, "mean_absolute_difference_as_percent_of_the_mean_size": 12.3, "mean_absolute_difference_in_changes_between_members_as_percent_of_their_mean_size": 7.7}}}, {"quantity": "shift from free RuCpEt(CO)2's C bonded to 2 H, C and Ru, in eV", "methods_and_checks": ["Plane-wave PAW DFT in VASP 6.6.1, as the difference of total energies with and without a core hole, corrected on a surface for the hole's periodic images. Each functional takes the same structure, which r²SCAN+rVV10 in our DFT code relaxed, mostly from a learned potential's proposal. Each element's binding energies are tied to one measured line, so the functionals' agreement on their size shows little, and it's their changes between members that test them. The runs have a frozen core, and on our test molecules r²SCAN's 2p shifts of Al, Si, P and S were on average 6 to 7% larger than all-electron PySCF's, by up to 0.6 eV, and some metals' were off by as large a share or more. A small shift whose initial- and final-state parts nearly cancel can be off by a larger one. A member with unlike atoms of an element gives the sort that its note names. Unless the quantity names an element, that atom can be of another element from one member to the next, as the one that binds comes first. Outside metals each face has its own zero, its vacuum level, so a change of binding energy between faces includes that of their potentials, and spectra wouldn't show it as it stands. Members can differ in their site and coverage, and their own records have the known errors."], "members": [{"member": "bare Cu(111)", "note": "1s of C in RuCpEt(CO)2, bonded to 2 H, C and Ru; counted from free RuCpEt(CO)2's C bonded to 2 H, C and Ru; its sort is unchecked against measurements", "r²SCAN": -0.5, "RPBE": -0.66, "PBEsol": -0.48}, {"member": "bare Ru(0001)", "note": "1s of C in RuCpEt(CO)2, bonded to 2 H, C and Ru; counted from free RuCpEt(CO)2's C bonded to 2 H, C and Ru; its sort is unchecked against measurements", "r²SCAN": -0.94, "RPBE": -1.01, "PBEsol": -0.83}, {"member": "Ru(0001), with a quarter layer of O in hcp hollows (2×2)", "note": "1s of C in RuCpEt(CO)2, bonded to 2 H, C and Ru; counted from free RuCpEt(CO)2's C bonded to 2 H, C and Ru; its sort is unchecked against measurements", "r²SCAN": -0.8, "RPBE": -0.85, "PBEsol": -0.67}, {"member": "bare Mo(110)", "note": "1s of C in RuCpEt(CO)2, bonded to 2 H, C and Ru, and to Mo of the surface; counted from free RuCpEt(CO)2's C bonded to 2 H, C and Ru; its sort is unchecked against measurements", "r²SCAN": -0.79, "RPBE": -0.88, "PBEsol": -0.69}, {"member": "Mo(110), with half a layer of O in threefold hollows (2×1)", "note": "1s of C in RuCpEt(CO)2, bonded to 2 H, C and Ru; counted from free RuCpEt(CO)2's C bonded to 2 H, C and Ru; its sort is unchecked against measurements", "r²SCAN": -1.08, "RPBE": -1.12, "PBEsol": -0.98}, {"member": "bare W(110)", "note": "1s of C in RuCpEt(CO)2, bonded to 2 H, C and Ru, and to W of the surface; counted from free RuCpEt(CO)2's C bonded to 2 H, C and Ru; its sort is unchecked against measurements", "r²SCAN": -0.52, "RPBE": -0.64, "PBEsol": -0.5}, {"member": "bare TiN(100)", "note": "1s of C in RuCpEt(CO)2, bonded to 2 H, C and Ru; counted from free RuCpEt(CO)2's C bonded to 2 H, C and Ru; its sort is unchecked against measurements", "r²SCAN": -2.15, "RPBE": -2.22, "PBEsol": -2.1}, {"member": "hydroxylated monoclinic HfO₂(-111), with 2.3 terminal OH and 2.3 bridging OH per nm²", "note": "1s of C in RuCpEt(CO)2, bonded to 2 H, C and Ru; counted from free RuCpEt(CO)2's C bonded to 2 H, C and Ru; its sort is unchecked against measurements", "r²SCAN": -0.26, "HSE06": -0.24, "PBEsol": -0.34}, {"member": "amorphous SiO₂ with 4.1 OH per nm²", "note": "1s of C in RuCpEt(CO)2 (which has no bond to the surface), bonded to 2 H, C and Ru; counted from free RuCpEt(CO)2's C bonded to 2 H, C and Ru; its own record has a doubt; its sort is unchecked against measurements", "r²SCAN": -0.59, "HSE06": -0.6, "PBEsol": -0.64}, {"member": "α-cristobalite SiO₂(101) with 4.9 single silanols per nm²", "note": "1s of C in RuCpEt(CO)2 (which has no bond to the surface), bonded to 2 H, C and Ru; counted from free RuCpEt(CO)2's C bonded to 2 H, C and Ru; its sort is unchecked against measurements", "r²SCAN": 0.24, "HSE06": 0.24, "PBEsol": 0.21}], "agreement": {"margin": 0.1, "all methods": {"on_each_member's_sign": {"agree": 10, "disagree": 0}, "on_each_pair's_order": {"agree": 39, "disagree": 0, "too_close_to_tell": 6}}, "PBEsol against r²SCAN": {"on_each_member's_sign": {"agree": 10, "disagree": 0}, "on_each_pair's_order": {"agree": 39, "disagree": 0, "too_close_to_tell": 6}, "mean_difference": 0.037, "mean_absolute_difference_as_percent_of_the_mean_size": 8.8, "mean_absolute_difference_in_changes_between_members_as_percent_of_their_mean_size": 12.9}, "RPBE against r²SCAN": {"on_each_member's_sign": {"agree": 7, "disagree": 0}, "on_each_pair's_order": {"agree": 19, "disagree": 0, "too_close_to_tell": 2}, "mean_difference": -0.0857, "mean_absolute_difference_as_percent_of_the_mean_size": 8.8, "mean_absolute_difference_in_changes_between_members_as_percent_of_their_mean_size": 8.4}, "HSE06 against r²SCAN": {"on_each_member's_sign": {"agree": 3, "disagree": 0}, "on_each_pair's_order": {"agree": 3, "disagree": 0}, "mean_difference": 0.00333, "mean_absolute_difference_as_percent_of_the_mean_size": 2.8, "mean_absolute_difference_in_changes_between_members_as_percent_of_their_mean_size": 3.6}}}, {"quantity": "shift from free RuCpEt(CO)2's C bonded to 3 H and C, in eV", "methods_and_checks": ["Plane-wave PAW DFT in VASP 6.6.1, as the difference of total energies with and without a core hole, corrected on a surface for the hole's periodic images. Each functional takes the same structure, which r²SCAN+rVV10 in our DFT code relaxed, mostly from a learned potential's proposal. Each element's binding energies are tied to one measured line, so the functionals' agreement on their size shows little, and it's their changes between members that test them. The runs have a frozen core, and on our test molecules r²SCAN's 2p shifts of Al, Si, P and S were on average 6 to 7% larger than all-electron PySCF's, by up to 0.6 eV, and some metals' were off by as large a share or more. A small shift whose initial- and final-state parts nearly cancel can be off by a larger one. A member with unlike atoms of an element gives the sort that its note names. Unless the quantity names an element, that atom can be of another element from one member to the next, as the one that binds comes first. Outside metals each face has its own zero, its vacuum level, so a change of binding energy between faces includes that of their potentials, and spectra wouldn't show it as it stands. Members can differ in their site and coverage, and their own records have the known errors."], "members": [{"member": "bare Cu(111)", "note": "1s of C in RuCpEt(CO)2, bonded to 3 H and C; counted from free RuCpEt(CO)2's C bonded to 3 H and C; its sort is unchecked against measurements", "r²SCAN": -0.93, "RPBE": -1.1, "PBEsol": -0.95}, {"member": "bare Ru(0001)", "note": "1s of C in RuCpEt(CO)2, bonded to 3 H and C; counted from free RuCpEt(CO)2's C bonded to 3 H and C; its own record has a doubt; its sort is unchecked against measurements. With a hole in every cell the work function is under 2 eV, so the species probably draws too many electrons.", "r²SCAN": -0.55, "RPBE": -0.61, "PBEsol": -0.45}, {"member": "Ru(0001), with a quarter layer of O in hcp hollows (2×2)", "note": "1s of C in RuCpEt(CO)2, bonded to 3 H and C; counted from free RuCpEt(CO)2's C bonded to 3 H and C; its own record has a doubt; its sort is unchecked against measurements. With a hole in every cell the work function is under 2 eV, so the species probably draws too many electrons.", "r²SCAN": -0.31, "RPBE": -0.35, "PBEsol": -0.21}, {"member": "bare Mo(110)", "note": "1s of C in RuCpEt(CO)2, bonded to 3 H and C; counted from free RuCpEt(CO)2's C bonded to 3 H and C; its sort is unchecked against measurements", "r²SCAN": -0.88, "RPBE": -0.99, "PBEsol": -0.83}, {"member": "Mo(110), with half a layer of O in threefold hollows (2×1)", "note": "1s of C in RuCpEt(CO)2, bonded to 3 H and C; counted from free RuCpEt(CO)2's C bonded to 3 H and C; its sort is unchecked against measurements", "r²SCAN": -0.77, "RPBE": -0.81, "PBEsol": -0.7}, {"member": "bare W(110)", "note": "1s of C in RuCpEt(CO)2, bonded to 3 H and C; counted from free RuCpEt(CO)2's C bonded to 3 H and C; its sort is unchecked against measurements", "r²SCAN": -0.65, "RPBE": -0.79, "PBEsol": -0.69}, {"member": "bare TiN(100)", "note": "1s of C in RuCpEt(CO)2, bonded to 3 H and C; counted from free RuCpEt(CO)2's C bonded to 3 H and C; its own record has a doubt; its sort is unchecked against measurements. With a hole in every cell the work function is under 2 eV, so the species probably draws too many electrons.", "r²SCAN": -1.87, "RPBE": -1.95, "PBEsol": -1.85}, {"member": "hydroxylated monoclinic HfO₂(-111), with 2.3 terminal OH and 2.3 bridging OH per nm²", "note": "1s of C in RuCpEt(CO)2, bonded to 3 H and C; counted from free RuCpEt(CO)2's C bonded to 3 H and C; its sort is unchecked against measurements", "r²SCAN": -0.42, "HSE06": -0.4, "PBEsol": -0.5}, {"member": "amorphous SiO₂ with 4.1 OH per nm²", "note": "1s of C in RuCpEt(CO)2 (which has no bond to the surface), bonded to 3 H and C; counted from free RuCpEt(CO)2's C bonded to 3 H and C; its own record has a doubt; its sort is unchecked against measurements", "r²SCAN": -0.4, "HSE06": -0.41, "PBEsol": -0.45}, {"member": "α-cristobalite SiO₂(101) with 4.9 single silanols per nm²", "note": "1s of C in RuCpEt(CO)2 (which has no bond to the surface), bonded to 3 H and C; counted from free RuCpEt(CO)2's C bonded to 3 H and C; its sort is unchecked against measurements", "r²SCAN": 0.22, "HSE06": 0.2, "PBEsol": 0.19}], "agreement": {"margin": 0.1, "all methods": {"on_each_member's_sign": {"agree": 10, "disagree": 0}, "on_each_pair's_order": {"agree": 38, "disagree": 0, "too_close_to_tell": 7}}, "PBEsol against r²SCAN": {"on_each_member's_sign": {"agree": 10, "disagree": 0}, "on_each_pair's_order": {"agree": 38, "disagree": 0, "too_close_to_tell": 7}, "mean_difference": 0.012, "mean_absolute_difference_as_percent_of_the_mean_size": 8.0, "mean_absolute_difference_in_changes_between_members_as_percent_of_their_mean_size": 13.1}, "RPBE against r²SCAN": {"on_each_member's_sign": {"agree": 7, "disagree": 0}, "on_each_pair's_order": {"agree": 18, "disagree": 0, "too_close_to_tell": 3}, "mean_difference": -0.0914, "mean_absolute_difference_as_percent_of_the_mean_size": 10.7, "mean_absolute_difference_in_changes_between_members_as_percent_of_their_mean_size": 11.3}, "HSE06 against r²SCAN": {"on_each_member's_sign": {"agree": 3, "disagree": 0}, "on_each_pair's_order": {"agree": 2, "disagree": 0, "too_close_to_tell": 1}, "mean_difference": -0.00333, "mean_absolute_difference_as_percent_of_the_mean_size": 4.8, "mean_absolute_difference_in_changes_between_members_as_percent_of_their_mean_size": 6.2}}}, {"quantity": "shift from the substrate's own line, of a surface atom that the species has changed, in eV", "methods_and_checks": ["Plane-wave PAW DFT in VASP 6.6.1, as the difference of total energies with and without a core hole, corrected on a surface for the hole's periodic images. Each functional takes the same structure, which r²SCAN+rVV10 in our DFT code relaxed, mostly from a learned potential's proposal. Each element's binding energies are tied to one measured line, so the functionals' agreement on their size shows little, and it's their changes between members that test them. The runs have a frozen core, and on our test molecules r²SCAN's 2p shifts of Al, Si, P and S were on average 6 to 7% larger than all-electron PySCF's, by up to 0.6 eV, and some metals' were off by as large a share or more. A small shift whose initial- and final-state parts nearly cancel can be off by a larger one. A member with unlike atoms of an element gives the sort that its note names. Unless the quantity names an element, that atom can be of another element from one member to the next, as the one that binds comes first. Outside metals each face has its own zero, its vacuum level, so a change of binding energy between faces includes that of their potentials, and spectra wouldn't show it as it stands. Members can differ in their site and coverage, and their own records have the known errors."], "members": [{"member": "bare Cu(111)", "note": "2p3/2 of surface Cu bonded to 9 Cu, and to C of the species; its sort is unchecked against measurements", "r²SCAN": 0.45, "RPBE": 0.42, "PBEsol": 0.42}, {"member": "bare Ru(0001)", "note": "3d5/2 of surface Ru bonded to 9 Ru, and to C of the species; its sort is unchecked against measurements", "r²SCAN": -0.3, "RPBE": -0.28, "PBEsol": -0.26}, {"member": "Ru(0001), with a quarter layer of O in hcp hollows (2×2)", "note": "3d5/2 of surface Ru bonded to 9 Ru, and to O and C of the species; its sort is unchecked against measurements", "r²SCAN": -0.21, "RPBE": -0.19, "PBEsol": -0.17}, {"member": "bare Mo(110)", "note": "3d5/2 of surface Mo bonded to 10 Mo, and to C of the species; its sort is unchecked against measurements", "r²SCAN": -0.34, "RPBE": -0.34, "PBEsol": -0.35}, {"member": "Mo(110), with half a layer of O in threefold hollows (2×1)", "note": "3d5/2 of surface Mo bonded to O and 10 Mo, and to O and C of the species; its sort is unchecked against measurements", "r²SCAN": 0.29, "RPBE": 0.24, "PBEsol": 0.24}, {"member": "bare W(110)", "note": "4f7/2 of surface W bonded to 10 W, and to C of the species; its sort is unchecked against measurements", "r²SCAN": -0.41, "RPBE": -0.4, "PBEsol": -0.4}, {"member": "bare TiN(100)", "note": "2p3/2 of surface Ti bonded to 5 N, and to O of the species; its sort is unchecked against measurements", "r²SCAN": 0.24, "RPBE": 0.19, "PBEsol": 0.19}, {"member": "hydroxylated monoclinic HfO₂(-111), with 2.3 terminal OH and 2.3 bridging OH per nm²", "note": "4f7/2 of surface Hf bonded to 6 O, and to O of the species; its sort is unchecked against measurements", "r²SCAN": 0.29, "HSE06": 0.34, "PBEsol": 0.27}], "agreement": {"margin": 0.1, "all methods": {"on_each_member's_sign": {"agree": 8, "disagree": 0}, "on_each_pair's_order": {"agree": 22, "disagree": 0, "too_close_to_tell": 6}}, "PBEsol against r²SCAN": {"on_each_member's_sign": {"agree": 8, "disagree": 0}, "on_each_pair's_order": {"agree": 22, "disagree": 0, "too_close_to_tell": 6}, "mean_difference": -0.00875, "mean_absolute_difference_as_percent_of_the_mean_size": 9.9, "mean_absolute_difference_in_changes_between_members_as_percent_of_their_mean_size": 10.6}, "RPBE against r²SCAN": {"on_each_member's_sign": {"agree": 7, "disagree": 0}, "on_each_pair's_order": {"agree": 17, "disagree": 0, "too_close_to_tell": 4}, "mean_difference": -0.0114, "mean_absolute_difference_as_percent_of_the_mean_size": 8.0, "mean_absolute_difference_in_changes_between_members_as_percent_of_their_mean_size": 8.9}}}, {"quantity": "Ru 3d5/2 binding energy from the clean face's vacuum level, in eV", "methods_and_checks": ["Plane-wave PAW DFT in VASP 6.6.1, as the difference of total energies with and without a core hole, corrected on a surface for the hole's periodic images. Each functional takes the same structure, which r²SCAN+rVV10 in our DFT code relaxed, mostly from a learned potential's proposal. Each element's binding energies are tied to one measured line, so the functionals' agreement on their size shows little, and it's their changes between members that test them. The runs have a frozen core, and on our test molecules r²SCAN's 2p shifts of Al, Si, P and S were on average 6 to 7% larger than all-electron PySCF's, by up to 0.6 eV, and some metals' were off by as large a share or more. A small shift whose initial- and final-state parts nearly cancel can be off by a larger one. A member with unlike atoms of an element gives the sort that its note names. Unless the quantity names an element, that atom can be of another element from one member to the next, as the one that binds comes first. Outside metals each face has its own zero, its vacuum level, so a change of binding energy between faces includes that of their potentials, and spectra wouldn't show it as it stands. Members can differ in their site and coverage, and their own records have the known errors."], "members": [{"member": "hydroxylated monoclinic HfO₂(-111), with 2.3 terminal OH and 2.3 bridging OH per nm²", "note": "3d5/2 of Ru in RuCpEt(CO)2, bonded to 8 C; its sort is unchecked against measurements", "r²SCAN": 287.28, "HSE06": 287.22, "PBEsol": 287.01}, {"member": "amorphous SiO₂ with 4.1 OH per nm²", "note": "3d5/2 of Ru in RuCpEt(CO)2 (which has no bond to the surface), bonded to 8 C; its own record has a doubt; its sort is unchecked against measurements", "r²SCAN": 286.89, "HSE06": 286.78, "PBEsol": 286.63}, {"member": "α-cristobalite SiO₂(101) with 4.9 single silanols per nm²", "note": "3d5/2 of Ru in RuCpEt(CO)2 (which has no bond to the surface), bonded to 8 C; its sort is unchecked against measurements", "r²SCAN": 287.55, "HSE06": 287.46, "PBEsol": 287.34}], "agreement": {"margin": 0.1, "all methods": {"on_each_member's_sign": {"agree": 3, "disagree": 0}, "on_each_pair's_order": {"agree": 3, "disagree": 0}}, "HSE06 against r²SCAN": {"on_each_member's_sign": {"agree": 3, "disagree": 0}, "on_each_pair's_order": {"agree": 3, "disagree": 0}, "mean_difference": -0.0867, "mean_absolute_difference_as_percent_of_the_mean_size": 0.0, "mean_absolute_difference_in_changes_between_members_as_percent_of_their_mean_size": 7.6}, "PBEsol against r²SCAN": {"on_each_member's_sign": {"agree": 3, "disagree": 0}, "on_each_pair's_order": {"agree": 3, "disagree": 0}, "mean_difference": -0.247, "mean_absolute_difference_as_percent_of_the_mean_size": 0.1, "mean_absolute_difference_in_changes_between_members_as_percent_of_their_mean_size": 9.1}}}, {"quantity": "O 1s binding energy from the clean face's vacuum level, in eV", "methods_and_checks": ["Plane-wave PAW DFT in VASP 6.6.1, as the difference of total energies with and without a core hole, corrected on a surface for the hole's periodic images. Each functional takes the same structure, which r²SCAN+rVV10 in our DFT code relaxed, mostly from a learned potential's proposal. Each element's binding energies are tied to one measured line, so the functionals' agreement on their size shows little, and it's their changes between members that test them. The runs have a frozen core, and on our test molecules r²SCAN's 2p shifts of Al, Si, P and S were on average 6 to 7% larger than all-electron PySCF's, by up to 0.6 eV, and some metals' were off by as large a share or more. A small shift whose initial- and final-state parts nearly cancel can be off by a larger one. A member with unlike atoms of an element gives the sort that its note names. Unless the quantity names an element, that atom can be of another element from one member to the next, as the one that binds comes first. Outside metals each face has its own zero, its vacuum level, so a change of binding energy between faces includes that of their potentials, and spectra wouldn't show it as it stands. Members can differ in their site and coverage, and their own records have the known errors."], "members": [{"member": "hydroxylated monoclinic HfO₂(-111), with 2.3 terminal OH and 2.3 bridging OH per nm²", "note": "1s of O in RuCpEt(CO)2, bonded to C, and to Hf of the surface; its sort is unchecked against measurements", "r²SCAN": 538.72, "HSE06": 538.77, "PBEsol": 538.67}, {"member": "amorphous SiO₂ with 4.1 OH per nm²", "note": "1s of O in RuCpEt(CO)2 (which has no bond to the surface), bonded to C; its own record has a doubt; its sort is unchecked against measurements", "r²SCAN": 538.24, "HSE06": 538.29, "PBEsol": 538.21}, {"member": "α-cristobalite SiO₂(101) with 4.9 single silanols per nm²", "note": "1s of O in RuCpEt(CO)2 (which has no bond to the surface), bonded to C; its sort is unchecked against measurements", "r²SCAN": 539.07, "HSE06": 539.12, "PBEsol": 539.06}], "agreement": {"margin": 0.1, "all methods": {"on_each_member's_sign": {"agree": 3, "disagree": 0}, "on_each_pair's_order": {"agree": 3, "disagree": 0}}, "HSE06 against r²SCAN": {"on_each_member's_sign": {"agree": 3, "disagree": 0}, "on_each_pair's_order": {"agree": 3, "disagree": 0}, "mean_difference": 0.05, "mean_absolute_difference_as_percent_of_the_mean_size": 0.0, "mean_absolute_difference_in_changes_between_members_as_percent_of_their_mean_size": 0.0}, "PBEsol against r²SCAN": {"on_each_member's_sign": {"agree": 3, "disagree": 0}, "on_each_pair's_order": {"agree": 3, "disagree": 0}, "mean_difference": -0.03, "mean_absolute_difference_as_percent_of_the_mean_size": 0.0, "mean_absolute_difference_in_changes_between_members_as_percent_of_their_mean_size": 4.8}}}, {"quantity": "C 1s binding energy from the clean face's vacuum level, in eV", "methods_and_checks": ["Plane-wave PAW DFT in VASP 6.6.1, as the difference of total energies with and without a core hole, corrected on a surface for the hole's periodic images. Each functional takes the same structure, which r²SCAN+rVV10 in our DFT code relaxed, mostly from a learned potential's proposal. Each element's binding energies are tied to one measured line, so the functionals' agreement on their size shows little, and it's their changes between members that test them. The runs have a frozen core, and on our test molecules r²SCAN's 2p shifts of Al, Si, P and S were on average 6 to 7% larger than all-electron PySCF's, by up to 0.6 eV, and some metals' were off by as large a share or more. A small shift whose initial- and final-state parts nearly cancel can be off by a larger one. A member with unlike atoms of an element gives the sort that its note names. Unless the quantity names an element, that atom can be of another element from one member to the next, as the one that binds comes first. Outside metals each face has its own zero, its vacuum level, so a change of binding energy between faces includes that of their potentials, and spectra wouldn't show it as it stands. Members can differ in their site and coverage, and their own records have the known errors."], "members": [{"member": "hydroxylated monoclinic HfO₂(-111), with 2.3 terminal OH and 2.3 bridging OH per nm²", "note": "1s of C in RuCpEt(CO)2, bonded to 2 H, C and Ru; its sort is unchecked against measurements", "r²SCAN": 289.17, "HSE06": 289.18, "PBEsol": 289.26}, {"member": "amorphous SiO₂ with 4.1 OH per nm²", "note": "1s of C in RuCpEt(CO)2 (which has no bond to the surface), bonded to O and Ru; its own record has a doubt; its sort is unchecked against measurements", "r²SCAN": 292.21, "HSE06": 292.61, "PBEsol": 292.15}, {"member": "α-cristobalite SiO₂(101) with 4.9 single silanols per nm²", "note": "1s of C in RuCpEt(CO)2 (which has no bond to the surface), bonded to H, 2 C and Ru; its sort is unchecked against measurements", "r²SCAN": 290.73, "HSE06": 290.77, "PBEsol": 290.83}]}]}